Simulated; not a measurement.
{"material": "amorphous SiO₂/largely crystalline HfO₂ with an oxide layer of 75% Ag and 25% Be", "family": "dipole layers between amorphous silica and largely crystalline hafnia", "design": {"dopant": "Be", "codopant": "Ag", "share": 75}, "added_cations_1e14_per_cm2": {"Ag": 5.44, "Be": 1.81}, "method": "Learned potentials made this structure. NEP89 quenched the two films, and PET-MAD relaxed them, and then, with every mass set to 25 u, melted the middle of the stack at 5000 K, held it at 3200 K for 4.5 ps, cooled it to 1400 K in 9 ps and then to 100 K, and relaxed it. r²SCAN at 500 eV (PAW, Γ point, dipole correction) then relaxed it for up to 12 steps, towards 0.12 eV/Å. Atoms tagged 0 stayed where the potentials put them, and those tagged 2 moved as one body. The undoped stacks' and crystalline oxides' values were calculated beforehand in the DFT code, with the same PAW files. A threshold shift is the vacuum step of a blank, which is the same stack with a layer of HfO₂, less this stack's.", "check_against_measurements": "This method missed its check: for six elements, differences between mean shifts were 0.32 V off, where 0.25 was allowed and predicting no change gives 0.44. That supports a large change's direction, and not its size. The other quantities are unchecked. No measured shift was compared for Ag. No measured shift was compared for Be.", "limits": "There is no silicon channel, gate metal or fixed charge, and the layer was put at the interface by hand. The potentials have no explicit long-range electrostatics. PET-MAD's energies favour large dipoles more than r²SCAN's do, so it probably exaggerates differences between layers. The slab's free faces can set its gap. The melt's height is fixed by an assumed volume for each oxide, which the added thickness mostly repeats.", "note": "This is one small glass. Its step scatters from glass to glass by 0.6 to 1.2 V, depending on the layer, so only the mean of many is a prediction. A state's shares are as the DFT code divides it among the atoms, and another division would give other shares.", "zero_of_the_shifts": "The blank only adds HfO₂ to HfO₂, which should shift nothing, yet its vacuum step lies 0.26 ± 0.05 V from that of the stack with no layer, for an unknown cause. So the zero of these shifts is unsure by about that much, and those from the blank were mostly more negative than the measured ones.", "threshold_shift_of_all_cells_V": {"mean": -0.872, "standard_error": 0.078, "cells": 122, "mean_from_the_stack_with_no_layer": -0.612}, "r2SCAN": {"vacuum_step_hafnia_less_silica_eV": -1.173, "slab_gap_eV": 2.197, "highest_filled_state_shares": {"Si": 0.01, "O": 0.38, "Hf": 0.01, "Ag": 0.59, "Be": 0.0}, "lowest_empty_state_shares": {"Si": 0.02, "O": 0.38, "Hf": 0.04, "Ag": 0.56, "Be": 0.0}, "threshold_shift_V": -0.355, "largest_force_left_eV_per_angstrom": 0.095, "dopants": {"Ag": {"effective_coordination_number": 2.48, "oxygen_bond_angstrom": 2.214, "share_of_its_oxygens_on_Si": 0.55, "share_of_its_oxygens_on_Hf": 0.64}, "Be": {"effective_coordination_number": 2.99, "oxygen_bond_angstrom": 1.545, "share_of_its_oxygens_on_Si": 0.6, "share_of_its_oxygens_on_Hf": 0.6}}, "Si_O_Si_bridges": 43, "oxygens_on_one_Si": 10, "O_O_bonds": 0}, "structure_from_the_learned_potentials": {"cell_angstrom": [10.5, 10.5, 28.0], "elements": "Si O O O O O O O O O Si O Si O O Si Si Si O O O O Si O O O O O Si O O Si O O O Si Si O O O O O O O O Si O Si O O Si Si Si O Si Si Si Si O O Si O O Si O O O Si O O Si O O O Hf Hf Hf O O Hf Hf O O O O Hf O O O Hf O O Hf O O O Hf O O Hf Hf Hf O Hf O O O O Hf O Hf O O O Hf Hf O O O O Hf O Hf O Hf O O O O Hf O O O O O O O Hf O O O O Hf Hf Ag O Ag O Ag Be O Ag Ag Be Ag O O", "tags": "1011111110001011000010010010010011111100010010001011111110001100110001112112111111112222111212121212212112212222211121222121221212221121112112221111111111111", "positions_angstrom": [[8.282, 4.15, 12.846], [1.604, 3.578, 8.442], [8.852, 1.694, 9.457], [10.244, 3.605, 10.41], [9.676, 4.054, 13.701], [8.14, 9.685, 9.65], [7.727, 10.004, 12.276], [5.718, 4.779, 10.292], [5.67, 9.646, 10.484], [5.848, 6.997, 8.805], [1.526, 3.075, 6.909], [8.261, 9.441, 5.178], [9.344, 2.329, 10.842], [1.726, 1.472, 6.844], [8.182, 5.333, 11.77], [0.492, 8.289, 11.609], [8.939, 3.014, 5.824], [4.393, 4.19, 6.851], [9.164, 0.213, 7.301], [5.529, 4.785, 5.792], [4.036, 1.055, 10.268], [5.599, 0.946, 6.006], [9.341, 0.075, 5.683], [0.226, 9.454, 12.729], [7.541, 5.536, 7.362], [2.897, 3.779, 6.245], [8.119, 1.107, 14.617], [0.413, 10.182, 5.421], [8.28, 0.438, 8.621], [1.876, 7.54, 11.922], [4.138, 5.215, 8.084], [7.196, 8.347, 5.81], [9.737, 7.315, 11.732], [7.166, 7.726, 11.27], [1.559, 0.737, 9.582], [0.623, 0.552, 12.747], [1.625, 9.64, 9.251], [2.278, 2.968, 10.835], [1.435, 9.415, 7.661], [3.192, 10.084, 5.773], [8.231, 4.339, 5.121], [10.231, 1.244, 11.597], [5.116, 2.912, 7.547], [6.744, 0.899, 8.336], [8.519, 6.632, 9.436], [7.1, 5.345, 5.802], [7.702, 2.66, 6.848], [7.386, 6.855, 8.306], [3.074, 9.177, 9.837], [7.171, 6.848, 5.122], [1.264, 3.925, 9.971], [4.89, 5.816, 9.423], [2.494, 1.382, 10.753], [8.162, 2.824, 11.854], [4.41, 10.065, 9.612], [8.406, 6.716, 11.046], [7.192, 9.312, 10.94], [1.708, 10.411, 6.405], [7.702, 8.119, 7.339], [9.097, 1.572, 5.032], [6.684, 0.978, 15.376], [6.402, 9.905, 14.985], [4.488, 10.1, 8.002], [6.295, 1.896, 7.145], [0.502, 8.87, 10.092], [2.168, 0.697, 12.193], [5.653, 8.899, 5.828], [4.717, 10.113, 6.393], [10.487, 3.394, 6.335], [1.523, 5.457, 10.353], [2.609, 6.196, 11.348], [3.833, 6.598, 10.378], [4.702, 5.985, 22.968], [6.538, 4.255, 17.02], [8.23, 9.318, 14.132], [6.141, 9.488, 21.441], [10.46, 2.29, 17.721], [6.827, 1.09, 17.017], [1.204, 7.656, 17.161], [7.621, 0.896, 18.846], [2.417, 7.686, 18.841], [8.776, 5.778, 18.82], [4.177, 1.298, 18.158], [9.289, 8.06, 18.01], [2.261, 5.987, 22.916], [0.891, 2.487, 21.436], [9.953, 9.487, 22.967], [5.026, 0.738, 21.15], [6.317, 5.973, 19.395], [7.413, 4.31, 18.833], [3.548, 9.249, 18.439], [10.275, 7.737, 21.153], [7.021, 5.98, 15.412], [5.028, 7.736, 21.154], [3.479, 3.698, 17.309], [10.277, 4.238, 21.152], [0.038, 9.448, 17.226], [2.261, 2.488, 22.909], [7.776, 7.446, 14.28], [8.807, 4.236, 22.545], [6.144, 2.487, 21.446], [10.246, 6.169, 17.561], [9.953, 5.986, 22.967], [7.488, 7.572, 18.783], [6.791, 9.513, 19.21], [5.027, 4.236, 21.153], [2.302, 0.735, 20.954], [9.371, 0.431, 18.043], [0.892, 5.988, 21.441], [2.261, 9.491, 22.914], [3.554, 4.235, 22.542], [7.512, 2.49, 22.923], [7.555, 4.232, 20.96], [6.285, 2.539, 19.228], [5.171, 2.656, 17.142], [2.31, 4.42, 18.78], [7.554, 0.742, 20.961], [1.28, 0.685, 17.235], [7.554, 7.737, 20.96], [4.702, 9.486, 22.965], [3.555, 0.735, 22.539], [1.403, 2.438, 19.258], [6.141, 5.986, 21.443], [7.18, 4.366, 13.992], [3.556, 7.735, 22.543], [7.511, 9.49, 22.914], [1.103, 9.431, 19.299], [2.304, 4.238, 20.955], [6.76, 7.267, 16.971], [8.806, 7.736, 22.544], [9.955, 2.486, 22.965], [10.275, 0.736, 21.149], [9.141, 5.459, 15.998], [9.702, 2.759, 15.928], [4.702, 2.484, 22.968], [3.468, 6.052, 18.576], [9.681, 9.408, 15.483], [2.553, 0.507, 18.816], [7.512, 5.988, 22.916], [5.182, 6.206, 14.669], [1.002, 6.053, 19.327], [2.304, 7.736, 20.959], [0.892, 9.487, 21.44], [8.807, 0.736, 22.544], [5.222, 4.784, 12.662], [0.714, 4.303, 17.511], [5.258, 8.998, 17.141], [5.45, 2.004, 15.231], [3.824, 5.426, 16.039], [9.501, 4.145, 15.265], [3.021, 5.27, 12.584], [4.973, 8.286, 14.425], [5.664, 2.672, 10.505], [9.554, 1.684, 14.821], [1.214, 4.498, 13.3], [0.316, 1.201, 14.144], [8.834, 2.763, 18.796]]}, "structure_after_r2SCAN": {"cell_angstrom": [10.5, 10.5, 28.0], "elements": "Si O O O O O O O O O Si O Si O O Si Si Si O O O O Si O O O O O Si O O Si O O O Si Si O O O O O O O O Si O Si O O Si Si Si O Si Si Si Si O O Si O O Si O O O Si O O Si O O O Hf Hf Hf O O Hf Hf O O O O Hf O O O Hf O O Hf O O O Hf O O Hf Hf Hf O Hf O O O O Hf O Hf O O O Hf Hf O O O O Hf O Hf O Hf O O O O Hf O O O O O O O Hf O O O O Hf Hf Ag O Ag O Ag Be O Ag Ag Be Ag O O", "tags": "1011111110001011000010010010010011111100010010001011111110001100110001112112111111112222111212121212212112212222211121222121221212221121112112221111111111111", "positions_angstrom": [[8.3, 4.109, 12.82], [1.604, 3.578, 8.442], [8.871, 1.696, 9.434], [10.275, 3.588, 10.43], [9.696, 4.009, 13.668], [8.147, 9.676, 9.636], [7.734, 9.987, 12.256], [5.794, 4.762, 10.225], [5.675, 9.607, 10.478], [5.848, 6.997, 8.805], [1.526, 3.075, 6.909], [8.261, 9.441, 5.178], [9.363, 2.31, 10.826], [1.726, 1.472, 6.844], [8.202, 5.305, 11.759], [0.51, 8.263, 11.599], [8.939, 3.014, 5.824], [4.393, 4.19, 6.851], [9.164, 0.213, 7.301], [5.529, 4.785, 5.792], [4.055, 1.024, 10.284], [5.599, 0.946, 6.006], [9.341, 0.075, 5.683], [0.247, 9.432, 12.71], [7.541, 5.536, 7.362], [2.897, 3.779, 6.245], [8.098, 1.068, 14.586], [0.413, 10.182, 5.421], [8.28, 0.438, 8.621], [1.895, 7.518, 11.919], [4.138, 5.215, 8.084], [7.196, 8.347, 5.81], [9.756, 7.287, 11.722], [7.185, 7.706, 11.264], [1.582, 0.718, 9.583], [0.627, 0.533, 12.729], [1.638, 9.622, 9.248], [2.311, 2.952, 10.82], [1.435, 9.415, 7.661], [3.192, 10.084, 5.773], [8.231, 4.339, 5.121], [10.243, 1.204, 11.561], [5.116, 2.912, 7.547], [6.744, 0.899, 8.336], [8.528, 6.627, 9.428], [7.1, 5.345, 5.802], [7.702, 2.66, 6.848], [7.386, 6.855, 8.306], [3.085, 9.151, 9.832], [7.171, 6.848, 5.122], [1.287, 3.909, 9.975], [4.91, 5.802, 9.414], [2.514, 1.362, 10.754], [8.169, 2.793, 11.828], [4.42, 10.042, 9.612], [8.42, 6.693, 11.042], [7.203, 9.292, 10.922], [1.708, 10.411, 6.405], [7.702, 8.119, 7.339], [9.097, 1.572, 5.032], [6.665, 0.914, 15.335], [6.408, 9.836, 14.96], [4.488, 10.1, 8.002], [6.295, 1.896, 7.145], [0.52, 8.841, 10.084], [2.178, 0.692, 12.196], [5.653, 8.899, 5.828], [4.717, 10.113, 6.393], [10.487, 3.394, 6.335], [1.55, 5.443, 10.344], [2.627, 6.17, 11.352], [3.868, 6.561, 10.4], [4.712, 5.935, 22.925], [6.549, 4.195, 16.977], [8.237, 9.28, 14.1], [6.15, 9.438, 21.398], [10.446, 2.24, 17.681], [6.819, 1.025, 16.973], [1.204, 7.615, 17.108], [7.609, 0.839, 18.798], [2.411, 7.644, 18.793], [8.776, 5.722, 18.757], [4.161, 1.252, 18.12], [9.289, 8.009, 17.968], [2.27, 5.937, 22.874], [0.9, 2.438, 21.393], [9.962, 9.437, 22.925], [5.036, 0.688, 21.107], [6.326, 5.916, 19.351], [7.415, 4.257, 18.785], [3.545, 9.207, 18.406], [10.284, 7.688, 21.11], [7.017, 5.937, 15.37], [5.037, 7.686, 21.112], [3.493, 3.652, 17.296], [10.286, 4.188, 21.109], [0.034, 9.403, 17.191], [2.27, 2.438, 22.866], [7.772, 7.417, 14.25], [8.816, 4.186, 22.502], [6.153, 2.437, 21.403], [10.247, 6.127, 17.51], [9.962, 5.937, 22.925], [7.491, 7.52, 18.737], [6.791, 9.46, 19.168], [5.036, 4.186, 21.111], [2.311, 0.685, 20.911], [9.359, 0.381, 18.002], [0.901, 5.938, 21.399], [2.27, 9.441, 22.872], [3.564, 4.185, 22.499], [7.521, 2.44, 22.881], [7.564, 4.183, 20.918], [6.274, 2.492, 19.176], [5.173, 2.597, 17.102], [2.298, 4.375, 18.737], [7.563, 0.693, 20.918], [1.27, 0.644, 17.196], [7.563, 7.687, 20.917], [4.711, 9.436, 22.922], [3.564, 0.686, 22.496], [1.389, 2.392, 19.221], [6.15, 5.936, 21.401], [7.201, 4.311, 13.971], [3.565, 7.686, 22.5], [7.52, 9.441, 22.872], [1.099, 9.384, 19.258], [2.314, 4.189, 20.912], [6.758, 7.206, 16.936], [8.815, 7.687, 22.501], [9.964, 2.436, 22.922], [10.284, 0.687, 21.107], [9.15, 5.42, 15.948], [9.662, 2.721, 15.902], [4.711, 2.435, 22.925], [3.454, 6.008, 18.541], [9.681, 9.383, 15.453], [2.541, 0.468, 18.773], [7.521, 5.938, 22.874], [5.194, 6.177, 14.622], [0.995, 6.013, 19.281], [2.313, 7.687, 20.916], [0.901, 9.437, 21.397], [8.816, 0.687, 22.501], [5.256, 4.77, 12.614], [0.718, 4.254, 17.462], [5.206, 8.886, 17.057], [5.417, 1.927, 15.194], [3.85, 5.344, 15.981], [9.499, 4.102, 15.227], [3.029, 5.236, 12.583], [4.939, 8.264, 14.309], [5.605, 2.683, 10.504], [9.527, 1.648, 14.792], [1.22, 4.464, 13.287], [0.296, 1.177, 14.119], [8.829, 2.702, 18.77]]}, "run_times": ["melt and quench of 2 cells with the learned potential PET-MAD, 64 runs (157 atoms): 2,013 to 5,368 s each on 4 vCPUs (AMD EPYC, Intel Xeon).", "r²SCAN relaxation, 124 runs (157 atoms): 107 to 749 s each on 16 vCPUs (AMD EPYC, Intel Xeon).", "HSE06 single point, 4 runs (157 atoms): 592 to 692 s each on 16 vCPUs (AMD EPYC)."]}